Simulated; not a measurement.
{"material": "amorphous Hf₄₀Ba₃₄La₂₆ oxide", "nominal_atomic_percent": {"Ba": 13.44, "Hf": 15.81, "La": 10.28, "O": 60.47}, "how_its_cells_were_made": "The learned potential PET-MAD-S 1.6 cooled 6 melts of about 98 atoms (starting temperature 4500 K) at 98 to 99 K/ps, with its pressure corrected to DFT's, to 45% of their starting temperature, and then to 300 K in a few ps. VASP, in r²SCAN+rVV10 without spin, then relaxed each glass's atoms and volume at 0 K. Springs kept the hot anions from pairing. So fast a quench leaves more disorder than a real glass has, and the composition may really crystallise or unmix.", "cell": "Number 6 of 6. One cell's values scatter about the glass's.", "atoms_in_the_cell": {"Ba": 13, "Hf": 15, "La": 10, "O": 58}, "structure": {"method": "A learned potential's quench, last relaxed in r²SCAN+rVV10 by our DFT code.", "cubic_cell_side_angstrom": 11.745, "positions_angstrom": {"Ba": [[5.98, 11.73, 11.34], [6.81, 3.74, 2.45], [8.79, 2.55, 11.03], [11.38, 4.68, 2.3], [1.13, 8.61, 8.31], [3.35, 6.35, 0.46], [3.19, 1.79, 1.55], [0.94, 4.1, 5.84], [6.32, 4.74, 5.92], [0.26, 0.26, 11.69], [11.55, 8.99, 1.79], [11.28, 0.56, 7.82], [3.74, 6.74, 4.32]], "Hf": [[9.39, 2.66, 5.21], [4.96, 3.72, 10.23], [8.68, 11.31, 1.74], [3.01, 9.6, 10.94], [7.97, 10.85, 8.29], [6.79, 7.98, 5.92], [0.58, 7.41, 4.91], [10.62, 5.98, 10.92], [9.2, 6.4, 4.73], [7.21, 5.64, 11.21], [3.12, 9.9, 2.36], [3.87, 2.6, 4.91], [8.85, 9.15, 10.97], [0.29, 1.19, 3.25], [1.16, 3.76, 10.18]], "La": [[9.54, 4.57, 8.01], [2.24, 11.19, 5.24], [6.39, 1.97, 7.7], [6.67, 8.26, 2.49], [5.76, 8.24, 9.26], [6.29, 11.55, 4.7], [9.92, 10.51, 4.79], [3.48, 5.76, 7.94], [9.72, 8.15, 7.47], [3.12, 0.46, 8.7]], "O": [[1.97, 6.96, 6.36], [3.12, 3.88, 11.01], [10.86, 3.91, 10.05], [8.6, 0.96, 4.76], [8.85, 4.43, 4.21], [7.82, 4.41, 9.57], [10.87, 6.12, 5.89], [7.62, 9.7, 0.85], [4.41, 3.34, 3.1], [7.37, 8.88, 7.62], [8.3, 6.28, 6.68], [1.8, 10.86, 7.41], [4.99, 3.99, 8.24], [1.91, 8.84, 3.88], [8.11, 0.95, 9.06], [7.73, 7.43, 10.46], [6.48, 11.49, 7.08], [0.7, 5.44, 11.55], [9.13, 5.13, 0.25], [9.71, 9.73, 9.25], [8.08, 3.22, 6.7], [4.4, 8.31, 2.23], [7.69, 1.18, 1.35], [3.53, 1.19, 6.47], [7.94, 10.39, 3.35], [7.19, 10.03, 9.99], [1.5, 11.32, 2.43], [4.42, 10.33, 9.67], [7.02, 6.63, 4.28], [0.06, 0.22, 5.1], [1.58, 4.55, 8.49], [9.43, 10.82, 6.93], [1.29, 1.8, 9.79], [2.13, 1.84, 4.08], [10.67, 2.79, 6.77], [0.62, 2.26, 1.51], [2.1, 8.76, 0.82], [9.83, 10.77, 0.12], [3.24, 7.82, 9.91], [5.29, 5.84, 10.29], [10.31, 7.83, 11.66], [1.37, 5.89, 3.76], [10.58, 6.57, 9.04], [5.8, 2.15, 5.22], [3.75, 10.89, 0.64], [4.14, 11.22, 3.55], [5.8, 9.15, 4.77], [4.97, 1.74, 9.77], [11.05, 2.79, 3.98], [8.74, 8.39, 5.24], [5.27, 7.07, 6.97], [10.6, 7.26, 3.5], [1.58, 10.55, 10.13], [6.49, 6.19, 1.26], [11.51, 8.92, 6.01], [10.48, 11.67, 2.59], [3.6, 4.35, 5.78], [6.34, 3.63, 11.68]]}}, "density": {"method": "The volume that VASP's r²SCAN+rVV10 gave after the learned potential's quench.", "known_error": "It was 4% from the measured density (root mean square) in 45 oxide glasses and dense films.", "g_per_cm3": 6.95}, "thermal_conductivity": {"method": "Calculated by the harmonic theory of Allen and Feldman, in r²SCAN+rVV10 without spin, by our plane-wave PAW DFT code. That relaxed the cell's atoms again at its volume, to 0.003 eV/Å, and found its force constants by perturbation theory, at 500 eV and Γ. They were interpolated to 4×4×4 wavevectors, with the long-ranged forces of the Born charges. A mode's diffusivity sums its couplings to the others by the heat flux, and we gave that sum's delta function a Gaussian's standard deviation of 0.86 meV, which is four spacings of the lower half of the modes. The modes have Bose–Einstein statistics, and the structure is frozen at every temperature. Anharmonicity, the long free paths of sound waves, any electrons' heat and a film's interfaces are left out.", "known_error": "It usually reads low, and it failed its check on films. For about 55 bulk oxide glasses at room temperature, it gave a median 0.8 of the measured value, and 0.65 to 1.1 for eight in ten. About a quarter of those were measured as diffusivities, which we multiplied by our own heat capacities. For 19 oxide and nitride films the median was 0.8 too, but that range was 0.5 to 1.6, and it predicted the changes between one laboratory's films no better than assuming none. In–Zn and In–Ga–Zn oxides read 0.45 to 0.75, and no oxide of Hf or Zr could be checked. Other temperatures are nearly unchecked, and the cold values can be much lower still, as Si₃N₄'s was at 100 K.", "at_300_k_w_per_m_k": 0.597, "along_x_y_and_z_at_300_k_w_per_m_k": [0.627, 0.581, 0.583], "by_temperature_w_per_m_k": {"100 K": 0.35, "150 K": 0.452, "200 K": 0.52, "250 K": 0.566, "300 K": 0.597, "400 K": 0.633, "500 K": 0.652, "600 K": 0.664}}, "dielectric_response": {"method": "Perturbation theory in r²SCAN+rVV10 by our DFT code, on a shifted 2×2×2 mesh, with the ions' part from the harmonic modes at Γ. One soft mode can dominate that part in a cell.", "known_error": "These weren't themselves checked against measurements. In 356 oxide cells both constants were a median 2% above those of a method in VASP, whose static constant erred by about 25% against measured oxides. That one was 1.6 to 1.8 times too high for five of nine films with much La or Zr, and only 0.4 to 0.6 of the four highest measured constants, those of Nb₂O₅, SrTa₂O₆, LaLuO₃ and a bismuth borate.", "electronic_dielectric_constant": 3.9, "static_dielectric_constant": 17.9, "mean_born_charges_e": {"Ba": 2.73, "Hf": 4.53, "La": 4.05, "O": -2.48}}, "run_times": ["r²SCAN+rVV10 relaxation, perturbation theory with a field and Allen–Feldman sums in our DFT code (96 atoms): 866 s on 16 vCPUs (AMD EPYC)."]}